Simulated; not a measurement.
{"formula": "BaCaLa2Pt", "space_group": "P4/mmm", "property": "optical response and colour of a metal", "method": {"name": "r²SCAN", "program": "dft", "known_error": "In our tests on 21 metals, its reflectance near 633 nm missed the measured one by 4 percentage points in the median, but by 19 to 28 in copper, TiN and AuAl₂, and in an earlier test by 38 in VN."}, "notes": ["The spectrum is that of independent particles, without local fields or spin–orbit coupling. The free electrons' damping isn't calculated, but taken as 0.1 eV. The transitions between bands are smeared by 0.1 eV, and their lifetimes, which would smooth peaks and dips, are left out.", "A reflectance is a flat surface's at normal incidence, and the colour is that of its mirror reflection in daylight. They and ε are means over polarisations. The film is free-standing and has that mean ε, and the sunlight is AM1.5G. The sphere is far smaller than the wavelength, and a value for a range is a mean over photon energy.", "r²SCAN misplaces the f levels of La, so the transitions from or to them are unreliable.", "The lowest plasmon is taken as the first energy at which ε₁ rises through zero with an ε₂ under 2, or under 5 if that zero is sharp. The strongest peak of energy loss can lie far higher. Over 8 eV ε₁ often grazes zero, so the plasmon can be many eV wide, and another zero could have counted. Its energy hasn't been tested against measurement."], "structure": {"cell": {"a": 5.776, "c": 5.988}, "sites": [["Ba", "1a", 0, 0, 0], ["Ca", "1c", 0.5, 0.5, 0], ["La", "2e", 0, 0.5, 0.5], ["Pt", "1d", 0.5, 0.5, 0.5]], "relaxed_in": "r²SCAN", "starting_structure": "a calculated one from the Alexandria database"}, "values": {"unscreened_plasma_energy_of_free_electrons_eV": 2.68, "least_unscreened_plasma_energy_over_polarisations_eV": 2.38, "polarisation_of_plasmon_and_onset": "across c", "lowest_plasmon_eV": 9.58, "interband_onset_eV": null, "reflectance_percent": {"450 nm": 52, "550 nm": 55, "633 nm": 55, "650 nm": 55}, "permittivity_at_633_nm": {"ε1": -4.0, "ε2": 15}, "interband_ε2": {"0.5 eV": 60, "0.75 eV": 36, "1 eV": 26, "1.25 eV": 22, "1.5 eV": 16, "2 eV": 14, "3 eV": 6.1, "5 eV": 4.0}, "plasmonic_quality_−ε1/ε2_at_633_nm": 0.27, "colour_CIELAB": {"L*": 79, "a*": 1, "b*": 3, "C*": 3}, "sunlight_absorbed_by_an_opaque_piece_percent": 43, "daylight_through_a_10_nm_film_percent": 36, "width_of_hyperbolic_range_eV": 0.0, "absorption_of_a_small_sphere_in_water_um2_per_um3": {"400 to 700 nm": 31, "700 to 1350 nm": 7.4}, "mean_interband_ε2_from_800_to_2500_nm": 30}, "ground_state": {"method": "r²SCAN", "program": "dft", "energy_above_hull_meV_per_atom": 83, "magnetic_order": "none"}, "notes_on_the_results": {"notes": ["The free electrons' plasma energy is 2.68 eV (2.8 across c and 2.4 along c). The plasmon is given for light polarised across c, where the crystal conducts best. With the transitions between bands, the lowest plasmon lies at 9.58 eV, where that polarisation's ε₁ rises through zero and ε₂, with the free electrons' part, is 0.50. By axis, the lowest plasmons are: none under 8 eV across c and 7.02 eV (a zero at 0.34 eV is too damped) along c.", "For light polarised across c, the ε₂ of the transitions between bands is already over 1 at 0.3 eV, the lowest energy that is looked at, so no onset is given. A clear window, in which it stays under 1 just above the plasmon, is looked for only where the plasmon lies under 5 eV.", "At 633 nm, depending on the polarisation, it reflects 54% across c and 56% along c, a contrast of 2 points.", "Between 0.5 and 5 eV, a small sphere of it in water absorbs with its most prominent peak at 3.00 eV, where its cross-section for each volume is 60 μm² per μm³ and ε is −3.0 + 3.1i for the polarisation that absorbs most. By 5 eV that cross-section has risen further, to 80. The sphere's plasmon needs ε₁ near −3.5 and a small ε₂.", "From 4.82 eV to 6.22 eV, ε₁ is negative for one polarisation and positive for another, and that is the widest of several such stretches. But to count as hyperbolic it has to be larger in size than ε₂ in both, and no such range is 0.05 eV wide. Within that stretch it comes nearest at 5.15 eV, where ε is −1.9 + 4.7i across c and 1.2 + 2.9i along c."]}, "run_times": {"this_property": ["r²SCAN single point with independent-particle optics (5 atoms, 288 k-points, 144-point k-mesh for the optics, 124 bands, k·p interpolation between the k-points): 73 s on 4 vCPUs (AMD EPYC)."]}}